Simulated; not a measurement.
{"property": "how strain changes a hop's barrier", "host": "zinc-blende ZnS", "formula": "ZnS", "defect": "an interstitial Mo", "symbol": "Mo_i", "method": "Plane-wave PAW DFT, in a supercell of 256 sites with one k-point away from Γ, Gaussian smearing of 0.01 eV and no symmetry, at 0 K and without vibrations, dispersion or spin–orbit coupling. The starts are the lowest form and the highest saddle of the lowest path for long-range travel that a search with elastic bands had found in r²SCAN, without strain and with an older build. r²SCAN relaxed the atoms to 0.005 eV/Å without strain, and to 0.01 at each strain of the series. The saddle, to twice those forces, came from a minimum-mode search that tested its curvature and order once but not its ends, and was mostly followed by relaxations across that mode and our own Newton steps along it. HSE06 and PBEsol each moved the atoms again, without strain. Each method has its own lattice and elastic constants, and its cutoff's middle is 450 eV in r²SCAN, 390 eV in HSE06 and 390 eV in PBEsol. Each relaxed cell was searched for lower electronic states, with an open shell's net spin held. A strained one starts from the unstrained structure and magnetic order, so another form may come lower under strain. Dipoles come from the stress less the perfect supercell's, averaged over the defect's own symmetry. Charged formation energies have Kumagai and Oba's correction, with r²SCAN's static permittivity and its slope in the strain. Their dipoles take the band edge's own slope, in place of the program's estimated offset. A barrier is a plain difference of energies.", "known_error": "This kind missed its check against measurements. The main methods missed five measured migration volumes, all small, by 93% of their mean size on average. Only one was in a host with a gap, germanium, where r²SCAN has the right sign but over twice the size. No saddle's anisotropy was checked. A migration volume can depend on the supercell's size, mostly in oxides and Ge. In r²SCAN a larger supercell changed 13 of 77 migration volumes by over 10% and 0.5 Å³, with a median of 19% among those. Ten of them were among the 32 in oxides, and two among the five in Ge.", "definitions": "Strain and stress are positive in tension. The conventional cell's a lies along x and its b in the plane of x and y, and tensors are listed as xx, yy, zz, yz, xz and xy. The elastic dipole is minus the formation energy's slope in the strain, with the atoms' chemical potentials fixed. The relaxation volume is that energy's slope in the pressure, where 1 Å³ is 6.24 meV/GPa. It's the crystal's change of volume at a fixed number of sites. An atom's listed neighbours are only its nearest, and may leave out bonds that are over about a tenth longer. A charged defect's values depend on where its electrons go, and have the Fermi level tied to the valence band's top unless they name the conduction band. Where a strain splits either edge, dipoles and slopes take its mean. The barrier is the saddle's energy over the lowest form's, which needn't lie beside it, and leaves out the defect's formation. The migration dipole is the saddle's less the mean over the lowest form's orientations, and a positive migration volume means that pressure raises the barrier. Under biaxial strain the crystal is a film on the named plane with a free face, and under uniaxial stress a bar along the named direction with free sides, both by linear elasticity. Slopes are for the printed orientation under each equivalent plane or direction. The series takes at each sign the one that lowers the energy most, as if the defect could turn, and does so for the form and the saddle separately, so it gives the easiest copy of this hop, which needn't be enough for long-range travel. The barrier's slopes hold only while a strain splits the lowest form's orientations by less than kT.", "notes": ["This charge needn't be the stable one at a given Fermi level."], "host_crystal": {"space_group": "F-43m", "a_b_c_Å": {"r²SCAN": [5.39, 5.39, 5.39], "HSE06": [5.425, 5.425, 5.425], "PBEsol": [5.357, 5.357, 5.357]}, "volume_per_atom_Å3": {"r²SCAN": 19.58, "HSE06": 19.96, "PBEsol": 19.21}, "bulk_modulus_GPa": {"r²SCAN": 79, "HSE06": 75, "PBEsol": 79}, "elastic_constants_in_r²SCAN_GPa": {"C11": 107, "C12": 64, "C44": 50}, "band_gap_eV": {"r²SCAN": 2.71, "HSE06": 3.28, "PBEsol": 2.09}, "gap_under_pressure_meV_per_GPa": {"r²SCAN": 58.5, "HSE06": 63.2, "PBEsol": 54.6}}, "lowest_form": {"charge": 3, "net_spin_μB": 3, "structure_in_r²SCAN": {"point_group_within_0.04_Å": "-43m", "in_words": "One Mo lies between the sites, with 6 S at 2.59 Å and 4 Zn at 2.71 Å. The host's other largest moves are Zn by 0.37 Å, Zn by 0.37 Å, Zn by 0.37 Å and Zn by 0.37 Å. The largest moments, in μB, are 2.21 on Mo.", "nearest_atoms_Å": ["Mo 0.00 0.00 0.00", "S 0.00 0.00 2.59", "S 0.00 0.00 -2.59", "S 0.00 -2.59 0.00", "S 2.59 0.00 0.00", "S -2.59 0.00 0.00", "S 0.00 2.59 0.00", "Zn 1.56 1.56 1.56", "Zn 1.56 -1.56 -1.56", "Zn -1.56 1.56 -1.56", "Zn -1.56 -1.56 1.56"]}, "Bader_charges_and_volumes_in_r²SCAN": "Mo +1.30 e and 14.1 Å³; the perfect host's S -0.97 e and 26.1 Å³; the perfect host's Zn +0.97 e and 13.1 Å³", "elastic_dipole_eV": {"r²SCAN": [13.0, 13.0, 13.0, 0.0, 0.0, 0.0], "HSE06": [12.1, 12.1, 12.1, 0.0, 0.0, 0.0], "PBEsol": [11.7, 11.7, 11.7, 0.0, 0.0, 0.0]}, "relaxation_volume_Å3": {"r²SCAN": 26.5, "HSE06": 25.8, "PBEsol": 23.8}, "relaxation_volume_with_the_Fermi_level_at_the_conduction_band_Å3": {"r²SCAN": 54.6, "HSE06": 56.2, "PBEsol": 50.1}}, "saddle": {"charge": 3, "net_spin_μB": 3, "structure_in_r²SCAN": {"point_group_within_0.04_Å": "m", "in_words": "One Mo lies between the sites, with 3 S at 2.32 to 2.37 Å. One Zn lies between the sites, with 4 S at 2.27 to 2.39 Å. A site of Zn, which in the perfect crystal has 4 neighbours at a mean 2.33 Å, is empty, with 4 S at 2.37 to 2.50 Å from its middle. The host's other largest moves are Zn by 0.33 Å, Zn by 0.31 Å and Zn by 0.31 Å. The largest moments, in μB, are 2.48 on Mo.", "nearest_atoms_Å": ["Mo 0.41 -1.25 0.41", "Zn -0.21 1.89 -0.21", "S -1.58 0.72 -1.58", "S 1.21 -2.05 -1.62", "S -1.62 -2.05 1.21", "S 1.24 0.80 1.24", "S -1.55 3.37 1.10", "S 1.10 3.37 -1.55", "Zn -0.32 2.19 2.75", "Zn 2.75 2.19 -0.32", "Zn 2.70 -0.79 2.70"]}, "Bader_charges_and_volumes_in_r²SCAN": "Mo +1.26 e and 18.5 Å³; Zn +0.95 e and 11.9 Å³", "elastic_dipole_eV": {"r²SCAN": [18.3, 17.8, 18.3, -0.4, 0.6, -0.4], "HSE06": [17.7, 17.2, 17.7, -0.5, 0.6, -0.5], "PBEsol": [17.0, 16.2, 17.0, -0.4, 0.8, -0.4]}, "relaxation_volume_Å3": {"r²SCAN": 36.9, "HSE06": 37.5, "PBEsol": 34.0}, "relaxation_volume_with_the_Fermi_level_at_the_conduction_band_Å3": {"r²SCAN": 65.0, "HSE06": 67.9, "PBEsol": 60.2}}, "hop": {"largest_moves_between_its_ends": "Mo by (1.2, -0.9, 1.2) Å", "barrier_eV": {"r²SCAN": 1.27, "HSE06": 1.31, "PBEsol": 1.46}, "migration_dipole_eV": {"r²SCAN": [5.3, 4.8, 5.3, -0.4, 0.6, -0.4], "HSE06": [5.7, 5.1, 5.7, -0.5, 0.6, -0.5], "PBEsol": [5.3, 4.5, 5.3, -0.4, 0.8, -0.4]}, "migration_volume_Å3": {"r²SCAN": 10.4, "HSE06": 11.8, "PBEsol": 10.2}, "slopes_of_the_barrier": {"meV_per_%_of_biaxial_strain": {"(0 0 1), (1 0 0)": {"r²SCAN": -37, "HSE06": -41, "PBEsol": -34}, "(0 1 0)": {"r²SCAN": -49, "HSE06": -54, "PBEsol": -51}}, "meV_per_%_of_strain_under_uniaxial_stress": {"[1 1 0], [0 1 1]": {"r²SCAN": -15, "HSE06": -16, "PBEsol": -14}, "[1 -1 0], [0 1 -1]": {"r²SCAN": -23, "HSE06": -26, "PBEsol": -21}, "[1 0 -1]": {"r²SCAN": -19, "HSE06": -21, "PBEsol": -18}, "[1 0 1]": {"r²SCAN": -31, "HSE06": -33, "PBEsol": -34}}}, "classical_rates_with_an_assumed_prefactor_of_1e13_per_s": {"at_400_°C": {"log10_of_hops_per_s": {"r²SCAN": 3.5, "HSE06": 3.2, "PBEsol": 2.1}, "factor_at_1_GPa_of_pressure": {"r²SCAN": 0.33, "HSE06": 0.28, "PBEsol": 0.33}, "range_of_the_methods_in_decades": 1.4}}}, "agreement_of_the_methods": "Each of the defect's volumes and slopes has 3 methods. Of the 11 that aren't close to zero, they agree on every sign, and their range is a median 11% of the largest size.", "series_in_r²SCAN": {"hydrostatic_pressure": {"volume_change_%": [-1.5, 0.0, 1.5], "pressure_GPa": [1.22, 0.0, -1.14], "lowest_form": {"mean_distance_from_Mo_to_its_6_nearest_S_Å": [2.578, 2.587, 2.596]}, "saddle": {"mean_distance_from_Mo_to_its_3_nearest_S_Å": [2.335, 2.339, 2.343]}, "barrier_eV": [1.351, 1.275, 1.197]}, "biaxial_strain_on_(0 0 1)_unless_another_is_named": {"strain_%": [-2.0, -1.0, 0.0, 1.0, 2.0], "stress_GPa": [-2.03, -0.98, 0.0, 0.92, 1.78], "volume_change_per_unit_strain": 0.8, "lowest_form": {"mean_distance_from_Mo_to_its_6_nearest_S_Å": [2.578, 2.583, 2.587, 2.593, 2.597]}, "saddle": {"plane": ["(0 0 1)", "(0 0 1)", null, "(0 1 0)", "(0 1 0)"], "mean_distance_from_Mo_to_its_3_nearest_S_Å": [2.335, 2.337, 2.339, 2.34, 2.342]}, "barrier_eV": [1.329, 1.307, 1.275, 1.221, 1.158]}, "uniaxial_stress_along_[1 1 0]_unless_another_is_named": {"strain_%": [-1.0, 0.0, 1.0], "stress_GPa": [-0.99, 0.0, 0.96], "volume_change_per_unit_strain": 0.41, "lowest_form": {"mean_distance_from_Mo_to_its_6_nearest_S_Å": [2.585, 2.587, 2.59]}, "saddle": {"direction": ["[1 1 0]", null, "[1 0 1]"], "mean_distance_from_Mo_to_its_3_nearest_S_Å": [2.336, 2.339, 2.338]}, "barrier_eV": [1.288, 1.275, 1.241]}}, "run_times": ["r²SCAN relaxation and search for lower states of the perfect supercell, in the DFT code (256 atoms): 191 s on 32 vCPUs (AMD EPYC).", "r²SCAN relaxation and search for lower states, in the DFT code (257 atoms): 399 s on 32 vCPUs (AMD EPYC 9755).", "r²SCAN relaxations and searches for lower states under strain of the perfect supercell, in the DFT code, 5 runs (256 atoms): 532 to 923 s each on 32 vCPUs (AMD EPYC, AMD EPYC 9755, Intel Xeon).", "r²SCAN relaxations and searches for lower states under strain, in the DFT code (257 atoms): 2,855 s on 32 vCPUs (Intel Xeon 6975P-C).", "r²SCAN saddle search and search for lower states, in the DFT code (257 atoms): 2,727 s on 32 vCPUs (AMD EPYC 9755).", "r²SCAN saddle searches and searches for lower states under strain, in the DFT code (257 atoms): 3,759 s on 32 vCPUs (Intel Xeon 6975P-C).", "HSE06 relaxation and search for lower states of the perfect supercell, in the DFT code (256 atoms): 50 s on one H200.", "HSE06 relaxation and search for lower states, in the DFT code (257 atoms): 60 s on one H100.", "HSE06 saddle search and search for lower states, in the DFT code (257 atoms): 109 s on one H100.", "PBEsol relaxation and search for lower states of the perfect supercell, in the DFT code (256 atoms): 278 s on 16 vCPUs (Intel Xeon).", "PBEsol relaxation and search for lower states, in the DFT code (257 atoms): 432 s on 16 vCPUs (Intel Xeon 6975P-C).", "PBEsol saddle search and search for lower states, in the DFT code (257 atoms): 770 s on 16 vCPUs (Intel Xeon Platinum 8488C)."]}